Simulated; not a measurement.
{"material": "amorphous Al₂Mg₂O₅ on Ge", "family": "amorphous insulators on silicon, germanium and other cubic channels", "design": {"channel": "Ge", "host": "Mg", "guest": "Al", "share": 0.5, "nitrogen": 0}, "what": "one periodic stack of amorphous Al₂Mg₂O₅ and Ge(001), with two interfaces", "formula": "Al34Mg34Ge88O101", "method": "A stack is periodic, with two abrupt interfaces on Ge(001), and has no native oxide, interlayer, hydrogen or fixed charge. The insulator has just enough extra anions to take the electrons of the faces' cut bonds. The insulator was melted and quenched between the faces by the learned potential PET-MAD, with every mass set to 25 u, under restraints that keep the channel whole, its back bonds free of anions, the anions apart and the film unpolarised. Then r²SCAN relaxed it for up to about eight steps at one k-point, with the channel's inner planes held, and lined up the two sides by the potentials at their atoms. The insulator's edges are medians over 6 cells of the glass alone, which PET-MAD quenched and r²SCAN relaxed. They are from PBE0 with 1/ε∞ of exact exchange, in one snapshot of PET-MAD's zero-point and 300 K vibrations. The channel's edges are HSE06's at r²SCAN's lattice, with the valence edge raised as spin–orbit coupling raises r²SCAN's. The code is our DFT code, but for the channel's lattice and spin–orbit shift and the glass's ε∞, which are VASP's.", "check_against_measurements": {"summary": "This method failed its check, against internal photoemission from one group on 12 channels and photoemission from seven groups on silicon. Between channels, a change in the insulator's conduction edge over the channel's valence edge was 0.68 eV off (root mean square), where 0.5 was allowed and predicting no change gives 0.70. A change of insulator was 0.69 eV off for electrons, against 0.64, and 0.87 for holes, against 0.92. Without silica, both were about twice as far off as predicting no change. Against internal photoemission, the conduction edges of insulators other than silica lay 0.5 eV too low on silicon, on average, and 0.5 eV too high on germanium. Barriers for holes were 0.7 eV too high on average, and Al₂O₃'s and HfO₂'s on silicon 0.9 to 2.3 eV too high. Nine of the alloy channels weren't compared, SiGe among them. The channel's gap, which the barrier for electrons subtracts, is unchecked, as are the density, the permittivity and the bonds.", "properties": {}}, "caveats": ["The potential feels no long-range field, and it sets where the ions near the interface end up, and so the interface's dipole. Melting eight pairs again in r²SCAN moved their mean barriers by up to 0.7 eV, and the standard errors leave that out.", "A stack has a gap if r²SCAN gives it over 0.3 eV at its one k-point. The others are averaged in, and the mean is unsound if they are the majority.", "By our own rule, a cell is partly crystallised if its cations' strongest Bragg peak is over half a perfect crystal's. Glassy ones have 0.15 to 0.4 of it, and some lie between.", "The hybrid's gaps of these glasses can miss those of real films by about 2 eV either way. Silica's is 9.9 eV against a measured 8.9 (Afanas'ev and Stesmans, 2000)."], "against_photoemission": "This very pair wasn't compared. In the check's Al₂O₃ on Ge, the insulator's conduction edge over the channel's valence edge is 0.58 eV above one group's measured value, and the barrier for holes is 0.48 eV above what follows from that group's gap of the insulator. This design may miss by another amount.", "this_stack": {"electron_barrier_ev": 1.701, "hole_barrier_ev": 4.273, "r2scan_gap_at_one_k_point_ev": 0.894}, "mean_of_all_stacks": {"electron_barrier_ev": 2.517, "hole_barrier_ev": 3.456, "percent_with_a_gap": 90.0}, "partly_crystallised": false, "strongest_bragg_peak_of_the_cations": 0.118, "mean_atom_of_the_channel_faces": {"bonds_to_insulator_anions": 2.062, "bonds_to_insulator_cations": 0.125, "bonds_along_the_face": 0.0, "share_with_under_four_bonds": 0.0}, "largest_force_left_ev_angstrom": 0.059, "quench_ps": 14.1, "structure_from_learned_potential": {"lattice_angstrom": [[11.361, 0.0, 0.0], [0.0, 11.361, 0.0], [0.0, 0.0, 32.361]], "sites_fractional": [["Ge", 0.0229, 0.0115, 0.4379], ["Ge", 0.2402, 0.2444, 0.4285], ["Ge", 0.9686, 0.4802, 0.4385], ["Ge", 0.2721, 0.7698, 0.4369], ["Ge", 0.4916, 0.9939, 0.4339], ["Ge", 0.7689, 0.2627, 0.4422], ["Ge", 0.5232, 0.5242, 0.4426], ["Ge", 0.7383, 0.7317, 0.4445], ["Ge", 0.1159, 0.3845, 0.3926], ["Ge", 0.3818, 0.1284, 0.3897], ["Ge", 0.1276, 0.8729, 0.3936], ["Ge", 0.3831, 0.6245, 0.396], ["Ge", 0.6307, 0.3798, 0.3986], ["Ge", 0.8781, 0.1262, 0.3969], ["Ge", 0.6359, 0.8722, 0.397], ["Ge", 0.8661, 0.6249, 0.3957], ["Ge", 0.9989, 0.2492, 0.3507], ["Ge", 0.2504, 0.9999, 0.3498], ["Ge", 0.998, 0.7474, 0.3525], ["Ge", 0.2525, 0.5043, 0.352], ["Ge", 0.5086, 0.2586, 0.3515], ["Ge", 0.7535, 0.0017, 0.3529], ["Ge", 0.5035, 0.7534, 0.352], ["Ge", 0.7488, 0.4992, 0.3511], ["Ge", 0.125, 0.125, 0.3072], ["Ge", 0.375, 0.375, 0.3072], ["Ge", 0.125, 0.625, 0.3072], ["Ge", 0.375, 0.875, 0.3072], ["Ge", 0.625, 0.125, 0.3072], ["Ge", 0.875, 0.375, 0.3072], ["Ge", 0.625, 0.625, 0.3072], ["Ge", 0.875, 0.875, 0.3072], ["Ge", 0.0, 0.0, 0.2633], ["Ge", 0.25, 0.25, 0.2633], ["Ge", 0.0, 0.5, 0.2633], ["Ge", 0.25, 0.75, 0.2633], ["Ge", 0.5, 0.0, 0.2633], ["Ge", 0.75, 0.25, 0.2633], ["Ge", 0.5, 0.5, 0.2633], ["Ge", 0.75, 0.75, 0.2633], ["Ge", 0.125, 0.375, 0.2194], ["Ge", 0.375, 0.125, 0.2194], ["Ge", 0.125, 0.875, 0.2194], ["Ge", 0.375, 0.625, 0.2194], ["Ge", 0.625, 0.375, 0.2194], ["Ge", 0.875, 0.125, 0.2194], ["Ge", 0.625, 0.875, 0.2194], ["Ge", 0.875, 0.625, 0.2194], ["Ge", 0.0, 0.25, 0.1755], ["Ge", 0.25, 0.0, 0.1755], ["Ge", 0.0, 0.75, 0.1755], ["Ge", 0.25, 0.5, 0.1755], ["Ge", 0.5, 0.25, 0.1755], ["Ge", 0.75, 0.0, 0.1755], ["Ge", 0.5, 0.75, 0.1755], ["Ge", 0.75, 0.5, 0.1755], ["Ge", 0.125, 0.125, 0.1316], ["Ge", 0.375, 0.375, 0.1316], ["Ge", 0.125, 0.625, 0.1316], ["Ge", 0.375, 0.875, 0.1316], ["Ge", 0.625, 0.125, 0.1316], ["Ge", 0.875, 0.375, 0.1316], ["Ge", 0.625, 0.625, 0.1316], ["Ge", 0.875, 0.875, 0.1316], ["Ge", 0.9942, 0.0047, 0.0874], ["Ge", 0.2483, 0.2538, 0.0856], ["Ge", 0.0068, 0.4932, 0.085], ["Ge", 0.2517, 0.7498, 0.0863], ["Ge", 0.5024, 0.9979, 0.0859], ["Ge", 0.7499, 0.2545, 0.0881], ["Ge", 0.4982, 0.5014, 0.0875], ["Ge", 0.7469, 0.7563, 0.0875], ["Ge", 0.1368, 0.3762, 0.0342], ["Ge", 0.3737, 0.1231, 0.0444], ["Ge", 0.1173, 0.8735, 0.0467], ["Ge", 0.3832, 0.6298, 0.0406], ["Ge", 0.612, 0.3647, 0.0457], ["Ge", 0.8777, 0.1407, 0.0421], ["Ge", 0.6358, 0.8899, 0.0378], ["Ge", 0.8662, 0.6174, 0.049], ["Ge", 0.032, 0.2183, 0.9916], ["Ge", 0.2366, 0.0034, 0.0039], ["Ge", 0.9749, 0.7557, 0.0083], ["Ge", 0.2948, 0.4897, 0.9905], ["Ge", 0.4803, 0.2529, 0.9961], ["Ge", 0.7214, 0.067, 0.9933], ["Ge", 0.5439, 0.7254, 0.9981], ["Ge", 0.7384, 0.494, 0.0057], ["Mg", 0.4124, 0.4521, 0.7174], ["O", 0.5006, 0.0374, 0.4863], ["O", 0.5417, 0.1807, 0.7939], ["Al", 0.0229, 0.7097, 0.9224], ["O", 0.9255, 0.3904, 0.8792], ["O", 0.0792, 0.0011, 0.8114], ["Al", 0.8708, 0.2196, 0.6389], ["Mg", 0.0376, 0.4017, 0.5277], ["O", 0.357, 0.358, 0.7991], ["O", 0.0418, 0.7175, 0.5615], ["Mg", 0.8511, 0.4996, 0.9177], ["O", 0.8105, 0.8908, 0.8889], ["O", 0.6552, 0.0171, 0.5511], ["O", 0.0105, 0.9701, 0.4886], ["O", 0.7091, 0.0279, 0.8237], ["O", 0.6655, 0.7344, 0.8638], ["O", 0.9332, 0.7551, 0.7239], ["Al", 0.6432, 0.4117, 0.86], ["O", 0.5309, 0.9594, 0.754], ["Mg", 0.3391, 0.7266, 0.7417], ["O", 0.0335, 0.5333, 0.4832], ["Mg", 0.646, 0.6586, 0.9201], ["O", 0.425, 0.691, 0.8289], ["O", 0.3747, 0.606, 0.582], ["Al", 0.5711, 0.0205, 0.801], ["Al", 0.0687, 0.6837, 0.7337], ["Al", 0.2915, 0.0246, 0.5761], ["Al", 0.4069, 0.2231, 0.8179], ["Al", 0.8864, 0.9219, 0.9346], ["Mg", 0.8387, 0.7032, 0.7787], ["Al", 0.9476, 0.4429, 0.7479], ["Al", 0.5485, 0.2187, 0.7391], ["Mg", 0.8829, 0.9849, 0.8378], ["Mg", 0.1833, 0.3664, 0.8135], ["O", 0.3108, 0.9524, 0.6928], ["O", 0.2464, 0.5186, 0.84], ["Al", 0.6019, 0.1227, 0.5159], ["Mg", 0.3595, 0.9108, 0.5076], ["O", 0.8428, 0.1113, 0.6766], ["O", 0.031, 0.8691, 0.9177], ["Al", 0.8297, 0.7422, 0.8628], ["Mg", 0.5317, 0.5644, 0.5985], ["O", 0.6506, 0.2639, 0.8842], ["O", 0.8124, 0.784, 0.4863], ["O", 0.2153, 0.8117, 0.6247], ["Al", 0.1725, 0.1573, 0.5023], ["O", 0.8699, 0.6001, 0.8316], ["O", 0.3936, 0.9047, 0.5687], ["Mg", 0.6467, 0.9217, 0.8722], ["O", 0.0645, 0.9524, 0.6724], ["O", 0.4929, 0.7488, 0.7133], ["O", 0.5022, 0.9189, 0.835], ["O", 0.9438, 0.4716, 0.5728], ["Mg", 0.8254, 0.2201, 0.9193], ["Mg", 0.928, 0.8524, 0.5204], ["O", 0.0336, 0.5365, 0.7147], ["Al", 0.3852, 0.0733, 0.6657], ["O", 0.9047, 0.6077, 0.6331], ["Al", 0.8835, 0.445, 0.8321], ["O", 0.4546, 0.4672, 0.4845], ["Al", 0.606, 0.8298, 0.7383], ["O", 0.527, 0.7729, 0.9454], ["O", 0.2963, 0.9343, 0.9587], ["O", 0.6162, 0.1818, 0.9687], ["O", 0.8196, 0.5337, 0.7485], ["O", 0.1466, 0.0286, 0.5964], ["O", 0.4861, 0.5175, 0.6647], ["O", 0.1377, 0.1268, 0.4481], ["O", 0.2478, 0.8994, 0.8576], ["Mg", 0.7445, 0.1934, 0.8364], ["Al", 0.1975, 0.8605, 0.6751], ["O", 0.1952, 0.4883, 0.5372], ["O", 0.5702, 0.3718, 0.7289], ["Mg", 0.0715, 0.8669, 0.5958], ["Al", 0.2695, 0.4969, 0.5851], ["Mg", 0.6785, 0.0329, 0.6783], ["Al", 0.3708, 0.8417, 0.8286], ["Mg", 0.0648, 0.5948, 0.8298], ["O", 0.7251, 0.8804, 0.7062], ["O", 0.2608, 0.0492, 0.5237], ["O", 0.3253, 0.096, 0.8058], ["O", 0.7477, 0.3716, 0.818], ["Al", 0.8361, 0.1718, 0.7272], ["O", 0.2609, 0.3815, 0.7037], ["O", 0.9205, 0.0694, 0.7558], ["O", 0.6258, 0.6321, 0.4614], ["O", 0.5556, 0.0241, 0.9082], ["O", 0.889, 0.1481, 0.865], ["Al", 0.022, 0.5932, 0.5957], ["O", 0.5231, 0.0163, 0.6567], ["O", 0.6819, 0.1553, 0.727], ["Mg", 0.3501, 0.0011, 0.7512], ["O", 0.243, 0.1556, 0.6637], ["Mg", 0.671, 0.461, 0.7694], ["O", 0.3808, 0.8847, 0.4472], ["Al", 0.8265, 0.4856, 0.6093], ["O", 0.014, 0.4405, 0.7986], ["O", 0.6952, 0.6375, 0.6765], ["O", 0.8734, 0.6731, 0.9108], ["O", 0.8732, 0.8501, 0.9823], ["O", 0.5454, 0.2337, 0.5486], ["O", 0.2829, 0.5443, 0.94], ["O", 0.1919, 0.7303, 0.7057], ["Mg", 0.16, 0.4912, 0.6772], ["Mg", 0.0012, 0.1253, 0.5713], ["O", 0.8055, 0.3611, 0.6438], ["O", 0.1343, 0.0993, 0.9779], ["O", 0.8154, 0.4184, 0.9678], ["O", 0.9846, 0.242, 0.9415], ["O", 0.6858, 0.5085, 0.8964], ["O", 0.3518, 0.3644, 0.5784], ["O", 0.4189, 0.3945, 0.9828], ["Mg", 0.368, 0.763, 0.603], ["Mg", 0.1392, 0.6398, 0.5147], ["Mg", 0.4529, 0.9247, 0.938], ["Al", 0.2019, 0.0681, 0.8379], ["Al", 0.4503, 0.2524, 0.5925], ["O", 0.8122, 0.1717, 0.5899], ["O", 0.4228, 0.23, 0.8716], ["Mg", 0.1341, 0.8434, 0.8089], ["O", 0.0654, 0.2291, 0.5301], ["O", 0.5566, 0.5078, 0.8214], ["O", 0.6505, 0.6139, 0.9805], ["Mg", 0.6774, 0.2987, 0.5845], ["Al", 0.542, 0.6569, 0.6743], ["O", 0.1012, 0.6932, 0.7851], ["O", 0.7214, 0.9403, 0.6231], ["Mg", 0.6235, 0.4006, 0.6658], ["O", 0.8104, 0.0582, 0.9474], ["O", 0.0188, 0.1964, 0.6292], ["O", 0.655, 0.7269, 0.778], ["O", 0.923, 0.9582, 0.5699], ["Al", 0.5378, 0.1753, 0.9116], ["O", 0.908, 0.3031, 0.7345], ["O", 0.2992, 0.8538, 0.78], ["Mg", 0.1807, 0.9522, 0.9143], ["O", 0.3723, 0.5674, 0.7582], ["O", 0.4067, 0.1978, 0.9452], ["O", 0.1589, 0.1595, 0.7418], ["Mg", 0.0374, 0.2464, 0.8816], ["O", 0.879, 0.3649, 0.4617], ["Al", 0.1134, 0.0875, 0.6474], ["O", 0.1112, 0.2132, 0.8222], ["Al", 0.257, 0.2312, 0.7108], ["Al", 0.2108, 0.5063, 0.895], ["O", 0.8981, 0.8182, 0.8202], ["O", 0.1521, 0.5319, 0.6198], ["O", 0.558, 0.2848, 0.6291], ["O", 0.0569, 0.672, 0.9726], ["Al", 0.0541, 0.1263, 0.7785], ["O", 0.199, 0.348, 0.8949], ["O", 0.6813, 0.4806, 0.5911], ["Mg", 0.9102, 0.9305, 0.711], ["Mg", 0.7023, 0.795, 0.65], ["Al", 0.3826, 0.525, 0.8098], ["O", 0.5382, 0.7366, 0.6261], ["O", 0.4092, 0.1697, 0.7168], ["Mg", 0.3387, 0.3937, 0.5162], ["Al", 0.7816, 0.0162, 0.582], ["O", 0.7083, 0.1891, 0.4841], ["O", 0.0978, 0.6151, 0.8885], ["O", 0.3842, 0.1155, 0.6052], ["Mg", 0.5471, 0.9623, 0.5993], ["O", 0.2031, 0.1129, 0.8905], ["Mg", 0.8569, 0.6172, 0.6929], ["Al", 0.2975, 0.2309, 0.9061], ["O", 0.2691, 0.2711, 0.4821], ["O", 0.2412, 0.7593, 0.4903], ["Al", 0.5799, 0.6764, 0.8233]]}, "structure_after_r2scan": {"lattice_angstrom": [[11.361, 0.0, 0.0], [0.0, 11.361, 0.0], [0.0, 0.0, 32.361]], "sites_fractional": [["Ge", 0.0197, 0.0097, 0.4374], ["Ge", 0.2362, 0.2399, 0.4288], ["Ge", 0.9656, 0.4747, 0.4384], ["Ge", 0.2678, 0.7669, 0.4372], ["Ge", 0.4853, 0.9893, 0.4337], ["Ge", 0.7649, 0.2581, 0.4431], ["Ge", 0.5192, 0.5212, 0.4426], ["Ge", 0.7327, 0.7283, 0.4432], ["Ge", 0.1146, 0.3814, 0.393], ["Ge", 0.379, 0.127, 0.3903], ["Ge", 0.1243, 0.8702, 0.394], ["Ge", 0.3799, 0.6226, 0.3966], ["Ge", 0.6279, 0.3768, 0.3998], ["Ge", 0.8741, 0.1236, 0.3974], ["Ge", 0.6317, 0.8712, 0.3971], ["Ge", 0.8641, 0.6211, 0.3961], ["Ge", 0.9968, 0.2465, 0.3507], ["Ge", 0.2481, 0.9977, 0.3498], ["Ge", 0.9958, 0.7447, 0.352], ["Ge", 0.2508, 0.5026, 0.3516], ["Ge", 0.5069, 0.2567, 0.3512], ["Ge", 0.7509, 0.9996, 0.3521], ["Ge", 0.5005, 0.7515, 0.3518], ["Ge", 0.7464, 0.496, 0.351], ["Ge", 0.125, 0.125, 0.3072], ["Ge", 0.375, 0.375, 0.3072], ["Ge", 0.125, 0.625, 0.3072], ["Ge", 0.375, 0.875, 0.3072], ["Ge", 0.625, 0.125, 0.3072], ["Ge", 0.875, 0.375, 0.3072], ["Ge", 0.625, 0.625, 0.3072], ["Ge", 0.875, 0.875, 0.3072], ["Ge", 0.0, 0.0, 0.2633], ["Ge", 0.25, 0.25, 0.2633], ["Ge", 0.0, 0.5, 0.2633], ["Ge", 0.25, 0.75, 0.2633], ["Ge", 0.5, 0.0, 0.2633], ["Ge", 0.75, 0.25, 0.2633], ["Ge", 0.5, 0.5, 0.2633], ["Ge", 0.75, 0.75, 0.2633], ["Ge", 0.125, 0.375, 0.2194], ["Ge", 0.375, 0.125, 0.2194], ["Ge", 0.125, 0.875, 0.2194], ["Ge", 0.375, 0.625, 0.2194], ["Ge", 0.625, 0.375, 0.2194], ["Ge", 0.875, 0.125, 0.2194], ["Ge", 0.625, 0.875, 0.2194], ["Ge", 0.875, 0.625, 0.2194], ["Ge", 0.0, 0.25, 0.1755], ["Ge", 0.25, 0.0, 0.1755], ["Ge", 0.0, 0.75, 0.1755], ["Ge", 0.25, 0.5, 0.1755], ["Ge", 0.5, 0.25, 0.1755], ["Ge", 0.75, 0.0, 0.1755], ["Ge", 0.5, 0.75, 0.1755], ["Ge", 0.75, 0.5, 0.1755], ["Ge", 0.125, 0.125, 0.1316], ["Ge", 0.375, 0.375, 0.1316], ["Ge", 0.125, 0.625, 0.1316], ["Ge", 0.375, 0.875, 0.1316], ["Ge", 0.625, 0.125, 0.1316], ["Ge", 0.875, 0.375, 0.1316], ["Ge", 0.625, 0.625, 0.1316], ["Ge", 0.875, 0.875, 0.1316], ["Ge", 0.995, 0.0024, 0.0878], ["Ge", 0.2467, 0.254, 0.0856], ["Ge", 0.0071, 0.4925, 0.0863], ["Ge", 0.2516, 0.7496, 0.0868], ["Ge", 0.5023, 0.9963, 0.0869], ["Ge", 0.7505, 0.2535, 0.0885], ["Ge", 0.4982, 0.4997, 0.0878], ["Ge", 0.7479, 0.7561, 0.0884], ["Ge", 0.1319, 0.376, 0.0337], ["Ge", 0.3725, 0.1201, 0.0456], ["Ge", 0.116, 0.8702, 0.0463], ["Ge", 0.3788, 0.6254, 0.0412], ["Ge", 0.6127, 0.3635, 0.0458], ["Ge", 0.8763, 0.136, 0.0428], ["Ge", 0.6324, 0.8849, 0.0387], ["Ge", 0.8675, 0.6166, 0.0509], ["Ge", 0.0237, 0.2189, 0.9926], ["Ge", 0.2316, 0.0058, 0.0053], ["Ge", 0.9793, 0.7453, 0.0086], ["Ge", 0.2936, 0.4839, 0.9915], ["Ge", 0.4817, 0.2457, 0.9982], ["Ge", 0.7225, 0.0562, 0.9962], ["Ge", 0.539, 0.7206, 0.0005], ["Ge", 0.7388, 0.4968, 0.0087], ["Mg", 0.4142, 0.4463, 0.7158], ["O", 0.496, 0.031, 0.4865], ["O", 0.535, 0.1664, 0.7949], ["Al", 0.0242, 0.6941, 0.9218], ["O", 0.9241, 0.3888, 0.8789], ["O", 0.0768, 0.9934, 0.8076], ["Al", 0.8627, 0.2118, 0.6387], ["Mg", 0.0322, 0.395, 0.5274], ["O", 0.3546, 0.3407, 0.7964], ["O", 0.0374, 0.7084, 0.562], ["Mg", 0.8434, 0.4888, 0.9187], ["O", 0.7994, 0.8755, 0.8904], ["O", 0.6491, 0.0055, 0.5513], ["O", 0.0062, 0.9716, 0.4888], ["O", 0.6998, 0.0134, 0.8257], ["O", 0.6542, 0.7211, 0.8662], ["O", 0.9301, 0.7488, 0.7268], ["Al", 0.6377, 0.4008, 0.8608], ["O", 0.5278, 0.9475, 0.7547], ["Mg", 0.3355, 0.7115, 0.7427], ["O", 0.0285, 0.5269, 0.4838], ["Mg", 0.6223, 0.6414, 0.9214], ["O", 0.4167, 0.6767, 0.8302], ["O", 0.3677, 0.5993, 0.584], ["Al", 0.5627, 0.006, 0.8023], ["Al", 0.0639, 0.6744, 0.7359], ["Al", 0.2843, 0.021, 0.5777], ["Al", 0.3985, 0.2077, 0.8178], ["Al", 0.8791, 0.9016, 0.9357], ["Mg", 0.8326, 0.6933, 0.7802], ["Al", 0.9378, 0.4358, 0.7475], ["Al", 0.5395, 0.2089, 0.74], ["Mg", 0.8684, 0.9734, 0.8414], ["Mg", 0.175, 0.3346, 0.7994], ["O", 0.3042, 0.9392, 0.6935], ["O", 0.2461, 0.4898, 0.8411], ["Al", 0.5971, 0.1138, 0.5165], ["Mg", 0.3565, 0.9104, 0.5083], ["O", 0.8326, 0.1048, 0.6767], ["O", 0.0252, 0.8553, 0.9177], ["Al", 0.8213, 0.7261, 0.8644], ["Mg", 0.5238, 0.5527, 0.5994], ["O", 0.6418, 0.2517, 0.8844], ["O", 0.8042, 0.7814, 0.4858], ["O", 0.2072, 0.8008, 0.6256], ["Al", 0.1671, 0.1523, 0.5024], ["O", 0.8417, 0.5908, 0.8318], ["O", 0.387, 0.9019, 0.5705], ["Mg", 0.6338, 0.9062, 0.8739], ["O", 0.0565, 0.9402, 0.6745], ["O", 0.49, 0.7355, 0.7143], ["O", 0.4886, 0.9079, 0.8363], ["O", 0.9377, 0.4634, 0.5732], ["Mg", 0.8143, 0.1917, 0.9199], ["Mg", 0.9187, 0.854, 0.5184], ["O", 0.0274, 0.5286, 0.7156], ["Al", 0.3734, 0.0655, 0.6674], ["O", 0.8991, 0.6015, 0.6332], ["Al", 0.8769, 0.4407, 0.8322], ["O", 0.4514, 0.4655, 0.4854], ["Al", 0.6026, 0.8185, 0.7389], ["O", 0.5157, 0.7641, 0.9477], ["O", 0.29, 0.9335, 0.9604], ["O", 0.6191, 0.1667, 0.9726], ["O", 0.8133, 0.5303, 0.7491], ["O", 0.1393, 0.0171, 0.598], ["O", 0.4886, 0.512, 0.6639], ["O", 0.1345, 0.1228, 0.4484], ["O", 0.2317, 0.8838, 0.8568], ["Mg", 0.7355, 0.1822, 0.8361], ["Al", 0.1902, 0.8474, 0.6761], ["O", 0.1901, 0.4815, 0.5378], ["O", 0.5665, 0.3612, 0.7292], ["Mg", 0.0662, 0.8556, 0.5951], ["Al", 0.2627, 0.4896, 0.5857], ["Mg", 0.6679, 0.0234, 0.6788], ["Al", 0.3575, 0.8264, 0.8283], ["Mg", 0.0894, 0.5662, 0.8293], ["O", 0.721, 0.8715, 0.7068], ["O", 0.2551, 0.0459, 0.5254], ["O", 0.3138, 0.0842, 0.8044], ["O", 0.7425, 0.3604, 0.8194], ["Al", 0.8238, 0.1653, 0.727], ["O", 0.2643, 0.382, 0.6989], ["O", 0.9175, 0.0695, 0.7551], ["O", 0.6198, 0.6311, 0.4609], ["O", 0.549, 0.0145, 0.9099], ["O", 0.8785, 0.1364, 0.8658], ["Al", 0.0165, 0.5846, 0.5959], ["O", 0.5122, 0.0096, 0.6563], ["O", 0.671, 0.142, 0.7278], ["Mg", 0.3514, 0.9807, 0.7515], ["O", 0.2233, 0.1402, 0.6709], ["Mg", 0.6711, 0.4456, 0.7692], ["O", 0.3752, 0.8814, 0.4483], ["Al", 0.8209, 0.4782, 0.6096], ["O", 0.0054, 0.4316, 0.7978], ["O", 0.6943, 0.633, 0.6769], ["O", 0.8753, 0.6601, 0.911], ["O", 0.8724, 0.8358, 0.9842], ["O", 0.5357, 0.2203, 0.5501], ["O", 0.2882, 0.5343, 0.9402], ["O", 0.1866, 0.7121, 0.7055], ["Mg", 0.1629, 0.5039, 0.6788], ["Mg", 0.9968, 0.1164, 0.571], ["O", 0.8019, 0.3548, 0.6446], ["O", 0.1346, 0.1083, 0.9805], ["O", 0.8215, 0.4247, 0.9722], ["O", 0.9682, 0.2321, 0.9429], ["O", 0.6749, 0.4931, 0.8996], ["O", 0.3493, 0.3599, 0.5792], ["O", 0.418, 0.389, 0.9886], ["Mg", 0.3606, 0.7567, 0.6035], ["Mg", 0.1342, 0.6331, 0.5146], ["Mg", 0.4484, 0.9186, 0.9418], ["Al", 0.1951, 0.0517, 0.8384], ["Al", 0.4424, 0.2444, 0.5942], ["O", 0.8019, 0.1645, 0.5902], ["O", 0.4118, 0.2145, 0.8717], ["Mg", 0.0897, 0.8279, 0.8159], ["O", 0.0608, 0.2231, 0.531], ["O", 0.5497, 0.4947, 0.8227], ["O", 0.6456, 0.611, 0.9827], ["Mg", 0.6685, 0.2903, 0.5839], ["Al", 0.5419, 0.6522, 0.6736], ["O", 0.0966, 0.6792, 0.7873], ["O", 0.717, 0.9329, 0.6239], ["Mg", 0.6229, 0.3913, 0.6655], ["O", 0.8052, 0.0374, 0.9495], ["O", 0.0094, 0.1841, 0.6291], ["O", 0.6495, 0.7221, 0.7805], ["O", 0.9161, 0.9512, 0.57], ["Al", 0.5279, 0.1653, 0.9102], ["O", 0.8791, 0.3025, 0.7355], ["O", 0.2977, 0.8391, 0.779], ["Mg", 0.1772, 0.9351, 0.9144], ["O", 0.3654, 0.5521, 0.7589], ["O", 0.4082, 0.1955, 0.9464], ["O", 0.1412, 0.2167, 0.7499], ["Mg", 0.0295, 0.245, 0.8835], ["O", 0.8773, 0.3587, 0.462], ["Al", 0.1013, 0.0751, 0.6483], ["O", 0.1016, 0.2012, 0.8274], ["Al", 0.2487, 0.2356, 0.712], ["Al", 0.211, 0.4874, 0.8968], ["O", 0.9041, 0.8073, 0.8241], ["O", 0.1458, 0.5256, 0.6203], ["O", 0.5527, 0.2765, 0.6299], ["O", 0.0607, 0.6625, 0.9725], ["Al", 0.0461, 0.1268, 0.7808], ["O", 0.1918, 0.3331, 0.9036], ["O", 0.6749, 0.4715, 0.5922], ["Mg", 0.9043, 0.9232, 0.7123], ["Mg", 0.7069, 0.7859, 0.6497], ["Al", 0.3787, 0.5046, 0.8098], ["O", 0.5357, 0.7349, 0.626], ["O", 0.3987, 0.1631, 0.7179], ["Mg", 0.3353, 0.3891, 0.5164], ["Al", 0.7747, 0.0091, 0.5823], ["O", 0.7039, 0.1864, 0.4861], ["O", 0.1023, 0.6009, 0.8883], ["O", 0.3629, 0.1172, 0.6095], ["Mg", 0.545, 0.9409, 0.6011], ["O", 0.2027, 0.0945, 0.8916], ["Mg", 0.8546, 0.6107, 0.6938], ["Al", 0.2902, 0.2155, 0.9083], ["O", 0.2642, 0.2662, 0.4827], ["O", 0.2353, 0.7541, 0.4905], ["Al", 0.5715, 0.665, 0.8243]]}, "definitions": "The barrier for holes is the channel's valence edge less the insulator's, and that for electrons is the insulator's conduction edge less the channel's. By our own rule, the glass's valence edge passes over one filled level for every 20 anions, which in oxides usually puts it 0.2 to 0.7 eV under the highest, and with nitrogen can put it further. Its conduction edge passes over up to as many empty levels that are spread over fewer than ten atoms.", "run_times": ["r²SCAN and HSE06 on the channel's crystal in our DFT code (8 atoms): 44 s on 16 vCPUs (Intel Xeon).", "melt, quench and vibrations of the glass with PET-MAD, 6 runs (126 atoms): 1,269 to 2,663 s each on 4 vCPUs (AMD EPYC, Intel Xeon).", "r²SCAN relaxation of the glass in our DFT code, 6 runs (126 atoms): 90 to 244 s each on 16 vCPUs (AMD EPYC, Intel Xeon).", "levels of the glass in our DFT code, once with HSE06 and twice with dielectric-dependent PBE0, 6 runs (126 atoms): 185 to 324 s each on 16 vCPUs (AMD EPYC).", "melt and quench of the insulator on the channel with PET-MAD, 10 runs (257 atoms): 629 to 1,171 s each on 16 vCPUs (AMD EPYC, Intel Xeon).", "r²SCAN relaxation of the stack in our DFT code, 10 runs (257 atoms): 228 to 508 s each on 16 vCPUs (AMD EPYC, Intel Xeon)."]}